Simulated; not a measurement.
{"step": "CH3CNHCH3* → CH3CNHCH2* + H*", "face": "Rh(111)", "about": "Part of a network of reactions for the thermal atomic layer deposition of Rh on itself. The slab was cut from the crystal at rev-vdW-DF2's lattice (a = 3.811 Å), and is 6.6 Å thick, with its lowest 50% of atoms held. In rev-vdW-DF2's tests of this slab with Cl, CO and an adatom, a finer k-mesh than the energies' moved an energy of adsorption by up to 0.01 eV (0.6%), a wider cell (where the site was the same) by 0.04 eV (2.1%), and more held layers by 0.06 eV (3.0%), where the percentages are of those energies' mean size. The clean slab has no moment in rev-vdW-DF2, but r²SCAN+rVV10 has a magnetic state that is 3 meV an atom lower, which isn't used.", "method": "Plane-wave PAW DFT in our DFT code. rev-vdW-DF2 made the structures and vibrations, from starts that learned potentials proposed, and r²SCAN+rVV10, optB88-vdW and RPBE are single points on those structures. optB88-vdW is close kin to rev-vdW-DF2, so their agreement shows little, and RPBE has no dispersion, so it binds large fragments too weakly. A star marks what is adsorbed. Each fragment is alone in its cell on a clean face, where a film that grows is crowded and rough. Energies are electronic, with no zero-point energy unless they say so. The slab is Rh64, with its lowest 32 atoms held, in a cell of 1.01 nm² by 25 Å, with a dipole correction. Its k-mesh is 2×2 shifted for structures and 3×3 shifted for energies, which are extrapolated from a Gaussian smearing of 0.2 eV. Each energy had a search for lower electronic states. rev-vdW-DF2's also tested for a magnet, and the other methods have spin only where it found one. Wavenumbers are with the slab held still, so by the reduced mass the stretch of a bond to one of its atoms is too low, by up to about half where that atom is much the lighter. Reactants and products are each at their lowest found, and apart, from runs that aren't among those timed here. Atoms count as bonded within 1.22 times the sum of their covalent radii plus 0.1 Å, and hollows of different stacking aren't told apart.", "search": "The learned potential PET-MAD began 18 scans and 40 guesses with the bonds half made, and refined the lowest, which it also tried at 24 other places. Another learned potential climbed from 32 copies of the lowest tops. DFT tried 3 of the lowest paths, and a lower one may exist. Moves between sites and conformers are taken to be faster than the step. One calculator jumped between all these structures, which is the likely cause of any warning on its trajectory's energy.", "known_errors": ["Against 15 barriers of small molecules on Ru, Rh, Ir and NiAl, derived from measurements (three are those of functionals that match molecular beams, one of them RPBE), the mean absolute error was 0.41 eV (46% of the mean size) in rev-vdW-DF2, 0.50 (55%) in r²SCAN+rVV10, 0.35 (39%) in optB88-vdW and 0.16 (18%) in RPBE. On average rev-vdW-DF2 put the 7 from the gas 0.56 eV (77%) too low, the 5 splittings on the surface 0.29 eV (31%) too low and the 3 recombinations 0.28 eV (22%) too high. In rev-vdW-DF2, 29 differences between them of over 0.2 eV (0.87 on average) were 58% off, and 86% had the right sign. So rev-vdW-DF2 missed our pass mark (0.2 eV and 25%, with differences under 50% off and 85% right in sign). RPBE met it. Trends between faces are barely tested. No measured case had a halogen, a precursor or a large ligand, or was on Mo or a silicide.", "A random 162 steps were searched again on PET-MAD alone, about three times as hard and from another seed. In rev-vdW-DF2 its top was over 0.1 eV lower (about 14% of a typical barrier) in 24, and that much higher in 11. Only 10 of the lower ones were converged saddles that lead to the products, and those were at most 0.5 eV lower.", "As a test of the program alone, VASP made r²SCAN+rVV10 single points on the same structures for 1099 steps of smaller fragments without spin. Its barriers differed from our DFT code's by a mean 0.004 eV (0.6% of their mean size), and by at most 0.03."], "outcome": "The top is a saddle that was converged on DFT's forces, with a negative curvature along its mode. DFT relaxations from its two sides gave the structures before and after it. Those could stop at 0.05 eV/Å, so either may be a shelf and no true minimum.", "top_above_the_reactants_eV": {"rev-vdW-DF2": 0.84, "r²SCAN+rVV10": 0.82, "optB88-vdW": 0.96, "RPBE": 1.02, "range": "0.20 eV, 22% of their mean size (0.14 eV without RPBE)"}, "reaction_energy_eV": {"rev-vdW-DF2": 0.01, "r²SCAN+rVV10": -0.05, "optB88-vdW": 0.1, "RPBE": 0.2, "range": "0.25 eV, of values near zero (0.15 eV without RPBE)", "signs": "differ"}, "rates": {"about": "By transition-state theory, at kT/h over the highest in free energy of the top and the two sides, with no tunnelling, diffusion or count of equivalent paths. Where two fragments meet, a constant is per site, and is to be multiplied by both coverages. The adsorbate's atoms vibrate harmonically on a rigid slab, with imaginary modes and those under 50 cm⁻¹ raised to that, which understates the entropy of what is loosely bound.", "°C": [200, 300, 400], "forward": {"rev-vdW-DF2_zero_point_change_to_the_top_eV": -0.17, "rev-vdW-DF2_prefactor_over_the_top_at_300_°C_per_s": "2.9e+12", "log10_rate_constant_per_s": {"rev-vdW-DF2": [5.3, 6.6, 7.5], "r²SCAN+rVV10": [5.5, 6.7, 7.6], "optB88-vdW": [4.1, 5.6, 6.6], "RPBE": [3.4, 5.0, 6.2], "range": [2.1, 1.7, 1.4], "range_without_RPBE": [1.4, 1.1, 1.0]}}, "backward": {"rev-vdW-DF2_zero_point_change_to_the_top_eV": -0.02, "rev-vdW-DF2_prefactor_over_the_top_at_300_°C_per_s": "1.1e+13", "log10_rate_constant_per_s": {"rev-vdW-DF2": [4.3, 5.9, 7.0], "r²SCAN+rVV10": [3.9, 5.5, 6.7], "optB88-vdW": [4.0, 5.7, 6.8], "RPBE": [4.4, 5.9, 7.0], "range": [0.5, 0.4, 0.3], "range_without_RPBE": [0.4, 0.4, 0.3]}}}, "in_rev-vdW-DF2": {"apart": {"CH3CNHCH3*": "C to 2 Rh; N to 1 Rh", "CH3CNHCH2*": "C to 1 Rh; N to 1 Rh; C to 2 Rh", "H*": "H to 3 Rh"}, "along_the_path": {"before": {"eV_against_the_top_on_the_structures_mesh": -0.83, "parting_C8–H10_Å": 1.1, "bonded": "C to 2 Rh; N to 1 Rh"}, "top": {"eV_against_the_top_on_the_structures_mesh": 0.0, "parting_C8–H10_Å": 1.46, "bonded": "C to 2 Rh; N to 1 Rh; C to 1 Rh; H to 1 Rh"}, "after": {"eV_against_the_top_on_the_structures_mesh": -0.61, "parting_C8–H10_Å": 2.32, "bonded": "C to 2 Rh; N to 1 Rh; C to 1 Rh; H to 3 Rh"}}, "at_the_top": {"bonds_to_the_slab_Å": {"C5–Rh(s)": [2.03, 2.07], "N6–Rh(s)": [2.09], "C8–Rh(s)": [2.27], "H10–Rh(s)": [1.67]}, "own_bonds_Å": {"C1–C5": 1.51, "C5–N6": 1.49, "N6–C8": 1.48}, "bader_charge_e": -0.11, "bader_charges_e": {"C1": 0.02, "C5": 0.07, "N6": -0.94, "C8": 0.16}, "work_function_eV": {"clean": 5.43, "with_it": 4.31}, "d_band_centre_of_the_bonded_atoms_when_clean_eV": -1.77, "largest_move_of_a_slab_atom_Å": 0.17, "wavenumbers_cm-1": "935i 131 157 189 207 245 303 382 419 472 558 591 766 813 864 952 962 1028 1057 1108 1141 1294 1335 1392 1400 1407 1688 2886 2923 2937 2993 3011 3287", "structure_Å": "C1 0.00 0.00 2.88; H2 -0.12 -0.90 3.51; H3 -1.00 0.37 2.63; H4 0.51 0.77 3.49; C5 0.80 -0.32 1.64; N6 2.17 -0.80 1.94; H7 2.19 -1.56 2.64; C8 3.17 0.25 2.22; H9 2.84 0.92 3.03; H10 2.77 1.34 1.33; H11 4.14 -0.20 2.47; Rh(s) -0.15 -1.42 0.16; Rh(s) 1.08 0.94 0.07; Rh(s) 2.54 -1.48 0.01; Rh(s) 3.85 0.87 0.14"}}, "run_times": ["a search for a fragment's poses with the learned potential PET-MAD (75 atoms): 415 s on 16 vCPUs (Intel Xeon).", "a search for a step's saddles with the learned potential PET-MAD (75 atoms): 883 s on 16 vCPUs (AMD EPYC).", "rev-vdW-DF2 search for a saddle and its ends in our DFT code, with the learned potential PET-MAD choosing the steps (75 atoms): 649 s on 16 vCPUs (AMD EPYC).", "rev-vdW-DF2 relaxation of a slab in our DFT code (64 atoms): 27 s on 16 vCPUs (AMD EPYC).", "rev-vdW-DF2 single point on a slab in our DFT code, with a search for lower electronic states, 3 runs (64 to 75 atoms): 18 to 274 s each on 16 vCPUs (AMD EPYC).", "r²SCAN+rVV10 single point on a slab in our DFT code, with a search for lower electronic states, 2 runs (64 to 75 atoms): 101 to 595 s each on 16 vCPUs (AMD EPYC, Intel Xeon).", "optB88-vdW single point on a slab in our DFT code, with a search for lower electronic states, 2 runs (64 to 75 atoms): 40 to 189 s each on 16 vCPUs (AMD EPYC, Intel Xeon).", "RPBE single point on a slab in our DFT code, with a search for lower electronic states, 2 runs (64 to 75 atoms): 29 to 45 s each on 16 vCPUs (AMD EPYC).", "searches for saddles and their ends with a learned potential, and not DFT (75 atoms): 17 s on one shared H100.", "rev-vdW-DF2 force constants of an adsorbate by finite differences in our DFT code, 2 runs (75 atoms): 639 to 660 s each on 16 vCPUs (Intel Xeon)."]}